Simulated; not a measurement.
{"material": "Ru(0001) on ZnTiO₃(0001) (ilmenite structure)", "family": "metal films on oxides and halides", "design": {"metal": "Ru(0001)", "substrate": "ZnTiO3(0001)"}, "interface": "Ru(0001) on ZnTiO₃(0001) (ilmenite structure)", "metal_structure": "hcp", "model": "A clean film on a clean face, at 0 K. It is strained to a common cell with at least six of its atoms to a layer, and never to a smaller one or a multiple of that, even where the two lattices match, so it usually meets the face at many different sites. The work of adhesion is the work to part them, or twice the metal's surface energy if that is less. The contact angle follows from it by the Young–Dupré equation.", "method": "r²SCAN+rVV10 with PAW at 450 eV, in the DFT code. The learned potential PET-MAD searched for the face's reconstruction and the film's placing, and DFT relaxed the lowest that it found, with the ceramic's lower half held and the film's outer layers rigid. There is no dipole correction. Each material's crystal and surface energy, and an insulator's band edges, were calculated once beforehand, and aren't among this design's timed runs.", "check_against_measurements": {"summary": "The work of adhesion was compared with published wetting, mostly read at second hand (Harding 1970, Ogino 1973, Li 1992, Gladkikh 2015, and others). Nearly all is of liquid drops, whose works were divided by 0.78, the median ratio of the liquids' measured tensions to the calculated surface energies. On 46 pairs, changes were 0.73 J/m² off, against 0.84 for predicting none, but changes of substrate alone were no better than predicting none, and Fe, Co and Ni on silica came out about 1 J/m² too low. So the least change is supported only for a change of metal. A single contact angle, fitted to all pairs, does better, at 0.60. Pairs that reacted in the laboratory were left out, though some are allowed here, such as Ti on MgO. The angle was not scored, and the height and the barrier are unchecked. Three pairs that were found later, on Y₂O₃ and BaTiO₃, were missed by 0.4 to 0.6 J/m², and leave those figures nearly as they are. Only 16 of the listed crystals were compared, so the rest are unchecked, as are films of Sb, Bi and compounds.", "properties": {"work of adhesion": {"bar": "missed, with an error in a change of 0.73 J/m² where at most 0.45 was allowed, and 73% of signs right where 80% were needed", "least_change_taken_as_resolved": "0.8 J/m²"}}, "failed": {"a work of adhesion's change between two substrates": "an error in a change of 0.68 J/m², against a bar of 0.45 and 0.60 for predicting no change"}}, "known_limit": "The work to part is the strained film's, while the metal's surface energy is the unstrained one. The contact angle, the cap on the work of adhesion and any interface energy therefore mix the two, and may be biased where the strain changes the film's area by over 5%, as it does in this cell. The size of that bias wasn't calculated.", "warnings": ["There is no Hubbard U, and no spin unless the metal is a magnet, so electrons that pass to the oxide's cations are poorly described."], "work_of_adhesion_J_per_m2": 1.4, "work_to_part_J_per_m2": 1.4, "work_to_part_before_sides_relax_J_per_m2": 1.78, "work_to_part_by_PET_MAD_J_per_m2": 0.78, "given_back_as_sides_relax_J_per_m2": {"film": 0.13, "ceramic": 0.25}, "contact_angle_degrees": 125, "metal_surface_energy_J_per_m2": 3.24, "ceramic_surface_energy_mean_of_both_faces_J_per_m2": 0.95, "first_layer_above_highest_ceramic_atom_angstrom": 1.98, "first_layer_to_nearest_ceramic_atom": {"Ru–Zn": {"least_angstrom": 2.42, "mean_angstrom": 2.79, "film_atoms": 13, "film_atoms_near_the_least": 6, "near_means_within_angstrom": 0.35}, "Ru–O": {"least_angstrom": 2.42, "mean_angstrom": 2.68, "film_atoms": 13, "film_atoms_near_the_least": 9, "near_means_within_angstrom": 0.35}, "Ru–Ti": {"least_angstrom": 3.48, "mean_angstrom": 3.84, "film_atoms": 13, "film_atoms_near_the_least": 7, "near_means_within_angstrom": 0.35}}, "in_the_top_angstrom_of_a_cell_of_the_bare_face": "1 Zn and 3 O", "area_angstrom2": 88.7, "film_principal_strains": [0.0412, 0.0412], "angle_as_laid_between_film_shortest_in_plane_bond_and_face_shortest_repeat_degrees": 13.9, "k_mesh": [3, 3, 1], "electron_barrier_with_HSE06_edges_eV": 1.52, "ceramic_HSE06_gap_on_its_mesh_eV": 4.86, "barrier_range_over_the_middle_atoms_eV": 0.23, "barrier_definition": "The bulk's HSE06 conduction edge, lined up on the electrostatic potential at the slab's middle atoms, less the slab's r²SCAN+rVV10 Fermi level. The range is the span of those atoms' line-ups. That span is between single sites of a thin, relaxed slab, and isn't the mean's error. In 173 test designs the innermost atoms alone moved the mean by at most about 0.25 eV.", "bulk_HSE06_and_r2SCAN_edges_seconds_on_16_CPUs": 42, "crystals": ["ZnTiO₃ is indexed in R-3, with a = 5.060 Å, c = 13.821 Å, as DFT relaxed it. It started from the Materials Project's entry mp-14142, which PET-MAD relaxed first."], "structure_relaxed_by_PET_MAD": {"cell_angstrom": [[10.119, 0.0, 0.0], [-5.06, 8.764, 0.0], [0.0, 0.0, 26.897]], "elements": ["Zn", "Zn", "Zn", "Zn", "O", "O", "O", "O", "O", "O", "O", "O", "O", "O", "O", "O", "Ti", "Ti", "Ti", "Ti", "Ti", "Ti", "Ti", "Ti", "O", "O", "O", "O", "O", "O", "O", "O", "O", "O", "O", "O", "Zn", "Zn", "Zn", "Zn", "Zn", "Zn", "Zn", "Zn", "O", "O", "O", "O", "O", "O", "O", "O", "O", "O", "O", "O", "Ti", "Ti", "Ti", "Ti", "Ti", "Ti", "Ti", "Ti", "O", "O", "O", "O", "O", "O", "O", "O", "O", "O", "O", "O", "Zn", "Zn", "Zn", "Zn", "Ru", "Ru", "Ru", "Ru", "Ru", "Ru", "Ru", "Ru", "Ru", "Ru", "Ru", "Ru", "Ru", "Ru", "Ru", "Ru", "Ru", "Ru", "Ru", "Ru", "Ru", "Ru", "Ru", "Ru", "Ru", "Ru", "Ru", "Ru", "Ru", "Ru", "Ru", "Ru", "Ru", "Ru", "Ru", "Ru", "Ru", "Ru", "Ru", "Ru", "Ru", "Ru", "Ru", "Ru", "Ru", "Ru", "Ru", "Ru", "Ru", "Ru", "Ru", "Ru"], "positions_angstrom": [[0.001, 0.003, 5.5], [-2.529, 4.385, 5.5], [5.06, 0.003, 5.5], [2.53, 4.385, 5.5], [0.886, 1.63, 5.746], [-1.644, 6.012, 5.746], [5.946, 1.63, 5.746], [3.416, 6.012, 5.746], [0.681, 4.337, 5.747], [-1.849, 8.719, 5.747], [5.741, 4.337, 5.747], [3.211, 8.719, 5.747], [-1.561, 2.807, 5.749], [-4.091, 7.189, 5.749], [3.498, 2.807, 5.749], [0.969, 7.189, 5.749], [2.531, 1.464, 6.578], [0.001, 5.846, 6.578], [7.59, 1.464, 6.578], [5.06, 5.846, 6.578], [-0.0, 2.924, 7.065], [-2.53, 7.306, 7.065], [5.059, 2.924, 7.065], [2.53, 7.306, 7.065], [1.673, 2.784, 7.934], [-0.857, 7.166, 7.934], [6.732, 2.784, 7.934], [4.202, 7.166, 7.934], [4.108, 1.545, 7.933], [1.578, 5.926, 7.933], [9.168, 1.545, 7.933], [6.638, 5.926, 7.933], [1.817, 0.059, 7.935], [-0.713, 4.441, 7.935], [6.876, 0.059, 7.935], [4.347, 4.441, 7.935], [0.0, 0.0, 8.788], [-2.53, 4.382, 8.788], [5.06, 0.0, 8.788], [2.53, 4.382, 8.788], [2.529, 1.477, 9.472], [0.019, 5.84, 9.474], [7.592, 1.459, 9.48], [5.052, 5.831, 9.474], [-1.632, 3.025, 10.409], [-4.204, 7.35, 10.474], [3.448, 3.082, 10.344], [0.786, 7.509, 10.405], [0.704, 1.299, 10.401], [-1.724, 5.821, 10.479], [5.794, 1.451, 10.42], [3.204, 5.816, 10.346], [0.959, 4.241, 10.338], [-1.639, 8.737, 10.479], [6.116, 4.334, 10.41], [3.444, 8.665, 10.414], [0.072, 2.871, 11.252], [-2.523, 7.303, 11.328], [5.07, 3.005, 11.264], [2.459, 7.267, 11.26], [4.983, 8.698, 11.708], [7.69, 4.334, 11.712], [-0.001, 8.868, 11.712], [2.53, 4.381, 11.677], [-0.776, 4.09, 12.6], [-3.546, 8.443, 12.713], [4.214, 4.351, 12.468], [1.566, 8.603, 12.68], [1.674, 2.932, 12.457], [-1.021, 7.619, 12.717], [6.693, 3.103, 12.682], [3.947, 7.394, 12.608], [-0.637, 1.422, 12.67], [-3.002, 5.838, 12.718], [4.452, 1.653, 12.622], [1.71, 5.85, 12.465], [2.599, 1.299, 13.047], [-0.175, 5.868, 13.052], [7.603, 1.45, 13.12], [5.171, 5.969, 13.058], [6.114, 7.846, 15.065], [7.875, 5.701, 15.061], [8.848, 8.299, 15.059], [9.298, 1.032, 15.069], [9.904, 3.721, 15.091], [10.84, 6.377, 15.284], [16.538, 0.182, 15.067], [11.851, 1.739, 15.298], [12.68, 4.356, 15.148], [13.51, 7.088, 15.091], [14.616, 2.274, 15.085], [5.235, 4.951, 15.292], [7.125, 3.107, 15.067], [6.458, 6.212, 17.141], [8.371, 4.151, 17.108], [9.13, 6.806, 17.136], [4.536, 8.194, 17.111], [10.239, 2.162, 17.188], [11.121, 4.731, 17.176], [11.994, 7.567, 17.188], [12.338, 0.05, 17.143], [13.137, 2.819, 17.176], [13.785, 5.521, 17.177], [15.013, 0.729, 17.106], [15.799, 3.341, 17.186], [7.618, 1.436, 17.073], [6.063, 7.728, 19.269], [8.009, 5.706, 19.269], [8.787, 8.402, 19.269], [9.177, 0.987, 19.269], [9.955, 3.684, 19.269], [10.733, 6.38, 19.269], [16.571, 0.313, 19.269], [11.901, 1.661, 19.269], [12.679, 4.358, 19.269], [13.458, 7.054, 19.269], [14.625, 2.335, 19.269], [5.285, 5.032, 19.269], [7.231, 3.01, 19.269], [6.452, 6.155, 21.397], [8.398, 4.133, 21.397], [9.177, 6.83, 21.397], [4.506, 8.178, 21.397], [10.344, 2.111, 21.397], [11.123, 4.807, 21.397], [11.901, 7.504, 21.397], [12.29, 0.088, 21.397], [13.069, 2.785, 21.397], [13.847, 5.481, 21.397], [15.015, 0.762, 21.397], [15.793, 3.459, 21.397], [7.62, 1.437, 21.397]]}, "structure_relaxed_by_DFT": {"cell_angstrom": [[10.119, 0.0, 0.0], [-5.06, 8.764, 0.0], [0.0, 0.0, 26.897]], "elements": ["Zn", "Zn", "Zn", "Zn", "O", "O", "O", "O", "O", "O", "O", "O", "O", "O", "O", "O", "Ti", "Ti", "Ti", "Ti", "Ti", "Ti", "Ti", "Ti", "O", "O", "O", "O", "O", "O", "O", "O", "O", "O", "O", "O", "Zn", "Zn", "Zn", "Zn", "Zn", "Zn", "Zn", "Zn", "O", "O", "O", "O", "O", "O", "O", "O", "O", "O", "O", "O", "Ti", "Ti", "Ti", "Ti", "Ti", "Ti", "Ti", "Ti", "O", "O", "O", "O", "O", "O", "O", "O", "O", "O", "O", "O", "Zn", "Zn", "Zn", "Zn", "Ru", "Ru", "Ru", "Ru", "Ru", "Ru", "Ru", "Ru", "Ru", "Ru", "Ru", "Ru", "Ru", "Ru", "Ru", "Ru", "Ru", "Ru", "Ru", "Ru", "Ru", "Ru", "Ru", "Ru", "Ru", "Ru", "Ru", "Ru", "Ru", "Ru", "Ru", "Ru", "Ru", "Ru", "Ru", "Ru", "Ru", "Ru", "Ru", "Ru", "Ru", "Ru", "Ru", "Ru", "Ru", "Ru", "Ru", "Ru", "Ru", "Ru", "Ru", "Ru"], "positions_angstrom": [[0.001, 0.003, 5.5], [-2.529, 4.385, 5.5], [5.06, 0.003, 5.5], [2.53, 4.385, 5.5], [0.886, 1.63, 5.746], [-1.644, 6.012, 5.746], [5.946, 1.63, 5.746], [3.416, 6.012, 5.746], [0.681, 4.337, 5.747], [-1.849, 8.719, 5.747], [5.741, 4.337, 5.747], [3.211, 8.719, 5.747], [-1.561, 2.807, 5.749], [-4.091, 7.189, 5.749], [3.498, 2.807, 5.749], [0.969, 7.189, 5.749], [2.531, 1.464, 6.578], [0.001, 5.846, 6.578], [7.59, 1.464, 6.578], [5.06, 5.846, 6.578], [-0.0, 2.924, 7.065], [-2.53, 7.306, 7.065], [5.059, 2.924, 7.065], [2.53, 7.306, 7.065], [1.673, 2.784, 7.934], [-0.857, 7.166, 7.934], [6.732, 2.784, 7.934], [4.202, 7.166, 7.934], [4.108, 1.545, 7.933], [1.578, 5.926, 7.933], [9.168, 1.545, 7.933], [6.638, 5.926, 7.933], [1.817, 0.059, 7.935], [-0.713, 4.441, 7.935], [6.876, 0.059, 7.935], [4.347, 4.441, 7.935], [0.0, 0.0, 8.788], [-2.53, 4.382, 8.788], [5.06, 0.0, 8.788], [2.53, 4.382, 8.788], [2.524, 1.477, 9.498], [0.022, 5.841, 9.498], [7.59, 1.459, 9.51], [5.05, 5.825, 9.499], [-1.633, 3.033, 10.382], [-4.213, 7.368, 10.429], [3.44, 3.084, 10.322], [0.793, 7.506, 10.387], [0.698, 1.31, 10.384], [-1.741, 5.806, 10.43], [5.78, 1.445, 10.388], [3.201, 5.814, 10.322], [0.958, 4.244, 10.318], [-1.624, 8.731, 10.435], [6.106, 4.324, 10.386], [3.45, 8.662, 10.387], [0.067, 2.878, 11.253], [-2.527, 7.3, 11.293], [5.066, 2.995, 11.259], [2.465, 7.268, 11.258], [4.991, 8.709, 11.693], [7.673, 4.34, 11.691], [-0.003, 8.851, 11.697], [2.531, 4.382, 11.65], [-0.794, 4.081, 12.58], [-3.533, 8.45, 12.65], [4.205, 4.34, 12.451], [1.571, 8.608, 12.656], [1.661, 2.951, 12.445], [-1.025, 7.599, 12.654], [6.684, 3.094, 12.651], [3.94, 7.41, 12.585], [-0.642, 1.429, 12.651], [-3.022, 5.85, 12.646], [4.459, 1.648, 12.593], [1.725, 5.852, 12.449], [2.602, 1.31, 13.008], [-0.169, 5.852, 13.02], [7.601, 1.455, 13.123], [5.156, 5.976, 13.024], [6.106, 7.814, 15.057], [7.911, 5.711, 15.058], [8.828, 8.326, 15.054], [9.32, 1.032, 15.043], [9.911, 3.736, 15.052], [10.805, 6.391, 15.224], [16.526, 0.17, 15.042], [11.861, 1.706, 15.236], [12.678, 4.36, 15.132], [13.514, 7.071, 15.051], [14.597, 2.277, 15.049], [5.263, 4.977, 15.229], [7.119, 3.127, 15.046], [6.446, 6.189, 17.101], [8.378, 4.142, 17.055], [9.155, 6.815, 17.096], [4.516, 8.196, 17.055], [10.278, 2.151, 17.13], [11.111, 4.778, 17.105], [11.96, 7.545, 17.131], [12.317, 0.077, 17.102], [13.1, 2.796, 17.108], [13.823, 5.51, 17.106], [15.018, 0.748, 17.054], [15.79, 3.39, 17.13], [7.617, 1.44, 17.039], [6.062, 7.732, 19.165], [8.008, 5.71, 19.165], [8.786, 8.406, 19.165], [9.175, 0.991, 19.165], [9.954, 3.687, 19.165], [10.732, 6.384, 19.165], [16.57, 0.316, 19.165], [11.9, 1.665, 19.165], [12.678, 4.361, 19.165], [13.456, 7.058, 19.165], [14.624, 2.339, 19.165], [5.283, 5.035, 19.165], [7.229, 3.013, 19.165], [6.451, 6.159, 21.293], [8.397, 4.137, 21.293], [9.175, 6.833, 21.293], [4.505, 8.181, 21.293], [10.343, 2.114, 21.293], [11.121, 4.811, 21.293], [11.9, 7.507, 21.293], [12.289, 0.092, 21.293], [13.067, 2.788, 21.293], [13.846, 5.485, 21.293], [15.013, 0.766, 21.293], [15.792, 3.462, 21.293], [7.618, 1.44, 21.293]]}, "notes_on_the_results": {"warnings": ["The ceramic's top, from which the height is taken, is at its highest Zn, and 0.34 Å above the bare face's. Of the atoms in its outer 1 Å, 4 of 4 Zn have risen by 0.23 to 0.34 Å and 6 of 12 O have risen by 0.10 to 0.11 Å. The rest have kept their heights within 0.1 Å."]}, "run_times": ["search of a film's placings with PET-MAD (132 atoms): 66 s on 16 vCPUs (AMD EPYC).", "r²SCAN+rVV10 relaxation of a slab, 5 runs (52 to 132 atoms): 55 to 296 s each on 16 vCPUs (AMD EPYC).", "r²SCAN+rVV10 levels of a slab (132 atoms): 85 s on 16 vCPUs (AMD EPYC)."]}